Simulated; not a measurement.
{"step": "N2O* → N2* + O*", "covered_by": "CH2CHCH2*, 3 in the cell, or 2.9 a nm²", "face": "Ir(111)", "about": "Part of a network of reactions for the thermal atomic layer deposition of Ir on itself. The slab was cut from the crystal at rev-vdW-DF2's lattice (a = 3.859 Å), and is 11.1 Å thick, with its lowest 67% of atoms held. In rev-vdW-DF2's tests of this slab with Cl, CO and an adatom, a finer k-mesh than the energies' moved an energy of adsorption by up to 0.02 eV (1.0%), a wider cell (where the site was the same) by 0.05 eV (2.3%), and more held layers by 0.06 eV (2.9%), where the percentages are of those energies' mean size.", "method": "Plane-wave PAW DFT in our DFT code. rev-vdW-DF2 made the structures and vibrations, from starts that learned potentials proposed, and r²SCAN+rVV10, optB88-vdW and RPBE are single points on those structures. optB88-vdW is close kin to rev-vdW-DF2, so their agreement shows little. RPBE has no dispersion, so it binds large fragments too weakly, to the slab and to each other. A star marks what is adsorbed. Energies are electronic, with no zero-point energy unless they say so. PET-MAD ran with D3 dispersion. The slab is Ir96, with its lowest 64 atoms held, in a cell of 1.03 nm² by 27.5 Å, with a dipole correction. Its k-mesh is 2×2 shifted for structures and 3×3 shifted for energies, which are extrapolated from a Gaussian smearing of 0.2 eV. Each energy had a search for lower electronic states. rev-vdW-DF2's also tested for a magnet, and the other methods have spin only where it found one. In a bond or a structure the slab's atoms are marked (s) and the layer's (l), and z is from the slab's highest atom under the layer alone. Atoms count as bonded within 1.22 times the sum of their covalent radii plus 0.1 Å, and hollows of different stacking aren't told apart. Wavenumbers are with the slab held still, so by the reduced mass the stretch of a bond to one of its atoms is too low, by up to about half where that atom is much the lighter. The layer is held still too, so the stretch of a heavy atom's bond to one of its light atoms can be several times too low. The layer's copies are spectators, and whatever the equation names is added to them. Every structure has that same count, which stay whole on the slab but are arranged anew, and its energy is taken against the layer alone, as its own search arranged it, which needn't be the lowest way. What is added can squeeze the spectators into the rest of a small cell, which can cost more than on a wide face at this coverage. Only a metal atom that is added, bare or in a complex, may bond to spectators, and not if one of its ligands is their like. Any other bond to one counts as another species, and so as another step. Whether such a layer would form, or last at a process's temperature, isn't tested here. Each reactant and product is at its lowest found, in a cell of its own with the whole layer. But N2O* was sought by landing the free molecule, so a lower form may lie behind a barrier. A path may pass through such a form, and the values still count from the given one.", "the_layer_alone_in_rev-vdW-DF2": {"copies_by_their_bonds": {"C to 1 Ir (×3)": 3}}, "search": "The learned potential PET-MAD began 18 scans and 40 guesses with the bonds half made, tried tops in 64 further arrangements of the spectators, and refined the lowest. DFT tried 3 of its lowest paths, and a lower one may exist. Moves between sites, of the spectators too, are taken to be faster than the step.", "known_errors": ["Against 15 barriers of small molecules on Ru, Rh, Ir and NiAl, derived from measurements (three are those of functionals that match molecular beams, one of them RPBE), the mean absolute error was 0.41 eV (46% of the mean size) in rev-vdW-DF2, 0.50 (55%) in r²SCAN+rVV10, 0.35 (39%) in optB88-vdW and 0.16 (18%) in RPBE. On average rev-vdW-DF2 put the 7 from the gas 0.56 eV (77%) too low, the 5 splittings on the surface 0.29 eV (31%) too low and the 3 recombinations 0.28 eV (22%) too high. In rev-vdW-DF2, 29 differences between them of over 0.2 eV (0.87 on average) were 58% off, and 86% had the right sign. So rev-vdW-DF2 missed our pass mark (0.2 eV and 25%, with differences under 50% off and 85% right in sign). RPBE met it. Trends between faces are barely tested. No measured case had a halogen, a precursor or a large ligand, or was on Mo or a silicide.", "That check is of clean faces. Among spectators only two values were checked, water's binding among O on Ru and CO's barrier to burning among O on Rh (with 0.44 of a layer, against the measured 0.5), and the mean absolute error was 0.18 eV (20% of the mean size) in rev-vdW-DF2, 0.33 (37%) in r²SCAN+rVV10, 0.18 (21%) in optB88-vdW and 0.27 (30%) in RPBE. These are too few for a pass.", "A lower arrangement may exist. A fragment that is no step's reactant has seldom had such a start.", "Of 161 random states and tops on covered faces, a search twice as long from another seed found one lower by over 0.1 eV for 29 (18%), by 1.12 eV at most, and only a higher one for 25. It found one for 1 of the 2 that had none.", "In 14 random cases with no spin in the narrower cells, VASP's r²SCAN+rVV10 gave the saddles' heights over their two ends within 0.008 eV of this program's on average (1.0% of their mean size), and 0.04 eV at worst."], "outcome": "The top is a saddle that was converged on DFT's forces, with a negative curvature along its mode. DFT relaxations from its two sides gave the structures before and after it. Those could stop at 0.05 eV/Å, so either may be a shelf and no true minimum.", "top_above_the_reactants_eV": {"covered": {"rev-vdW-DF2": 0.02, "r²SCAN+rVV10": 0.04, "optB88-vdW": 0.01, "RPBE": 0.04, "range": "0.03 eV, of values near zero (0.03 eV without RPBE)"}, "clean": {"rev-vdW-DF2": 0.03, "r²SCAN+rVV10": 0.05, "optB88-vdW": 0.02, "RPBE": 0.04}}, "top_above_the_free_molecule_eV": {"covered": {"rev-vdW-DF2": -0.95, "r²SCAN+rVV10": -1.19, "optB88-vdW": -0.98, "RPBE": 0.31, "range": "1.50 eV, 175% of their mean size (0.24 eV without RPBE)", "signs": "differ, but only by RPBE's"}, "clean": {"rev-vdW-DF2": -0.53, "r²SCAN+rVV10": -0.7, "optB88-vdW": -0.57, "RPBE": 0.29}}, "top_above_the_products_eV": {"covered": {"rev-vdW-DF2": 1.93, "r²SCAN+rVV10": 2.11, "optB88-vdW": 1.95, "RPBE": 1.96, "range": "0.18 eV, 9% of their mean size (0.18 eV without RPBE)"}, "clean": {"rev-vdW-DF2": 2.36, "r²SCAN+rVV10": 2.55, "optB88-vdW": 2.38, "RPBE": 2.38}}, "reaction_energy_eV": {"covered": {"rev-vdW-DF2": -1.91, "r²SCAN+rVV10": -2.07, "optB88-vdW": -1.94, "RPBE": -1.93, "range": "0.16 eV, 8% of their mean size (0.16 eV without RPBE)", "signs": "agree"}, "clean": {"rev-vdW-DF2": -2.32, "r²SCAN+rVV10": -2.5, "optB88-vdW": -2.36, "RPBE": -2.34}}, "rise_of_the_top_from_the_clean_face_eV": {"rev-vdW-DF2": -0.43, "r²SCAN+rVV10": -0.49, "optB88-vdW": -0.41, "RPBE": 0.01, "range": "0.50 eV, 149% of their mean size (0.08 eV without RPBE)", "signs": "too near zero to tell"}, "entrance": "PET-MAD pressed the molecule through the layer onto the slab and lifted it off in several ways, and DFT relaxed only the highest point of the lowest one or two, with the height of its centre held and springs that keep its bonds from stretching far, which can raise it. A point whose layer then moved by over 0.8 Å is passed over, so the easiest way in may be lower. It lay 2.0 Å from the slab, and at -0.11 eV against the free molecule in rev-vdW-DF2. So no clear barrier over the gas was seen, but the potential may hide one further in. The layer moved by up to 0.6 Å in that relaxation, so a point further in may lie higher.", "rates": {"about": "By transition-state theory, at kT/h over the highest in free energy of the top and the two sides, with no tunnelling, diffusion or count of equivalent paths. Where two fragments meet, a constant is per site, and is to be multiplied by both coverages. The adsorbate's atoms vibrate harmonically on a rigid slab, with imaginary modes and those under 50 cm⁻¹ raised to that, which understates the entropy of what is loosely bound. They leave out the layer's own vibrations and the entropy of its arrangements.", "°C": [200, 300, 400], "forward": {"rev-vdW-DF2_zero_point_change_to_the_top_eV": -0.03, "rev-vdW-DF2_prefactor_over_the_top_at_300_°C_per_s": "8.0e+12", "log10_rate_constant_per_s": {"rev-vdW-DF2": [12.9, 12.9, 13.0], "r²SCAN+rVV10": [12.7, 12.8, 12.8], "optB88-vdW": [13.0, 13.1, 13.1], "RPBE": [12.8, 12.8, 12.9], "range": [0.3, 0.3, 0.3], "range_without_RPBE": [0.3, 0.3, 0.3]}}, "backward": {"rev-vdW-DF2_zero_point_change_to_the_top_eV": -0.04, "rev-vdW-DF2_prefactor_over_the_top_at_300_°C_per_s": "3.1e+12", "log10_rate_constant_per_s": {"rev-vdW-DF2": [-7.7, -4.2, -1.7], "r²SCAN+rVV10": [-9.7, -5.8, -3.0], "optB88-vdW": [-8.0, -4.4, -1.9], "RPBE": [-8.1, -4.5, -1.9], "range": [2.0, 1.6, 1.3], "range_without_RPBE": [2.0, 1.6, 1.3]}}, "from_the_gas": {"about": "Of an ideal gas that is trapped at every collision, and then either leaves or takes this step, on 15 sites a nm². It assumes a free way to where the path begins, which may be a ready hole in the layer, so the real chance may be orders of magnitude lower.", "collisions_per_site_and_s_at_10_Pa": [12000.0, 11000.0, 10000.0], "log10_chance_per_collision_if_the_way_in_is_free": {"rev-vdW-DF2": [0.0, 0.0, 0.0], "r²SCAN+rVV10": [0.0, 0.0, 0.0], "optB88-vdW": [0.0, 0.0, 0.0], "RPBE": [-6.9, -6.3, -5.8], "range": [6.9, 6.3, 5.8], "range_without_RPBE": [0.0, 0.0, 0.0]}}}, "in_rev-vdW-DF2": {"apart": {"N2O*": "N to 1 Ir; O to 1 Ir", "N2*": "N to 1 Ir", "O*": "O to 3 Ir"}, "along_the_path": {"before": {"eV_against_the_top_on_the_structures_mesh": -0.02, "parting_N2–O3_Å": 1.39, "bonded": "N to 1 Ir; O to 1 Ir"}, "top": {"eV_against_the_top_on_the_structures_mesh": 0.0, "parting_N2–O3_Å": 1.53, "bonded": "N to 1 Ir; O to 1 Ir"}, "after": {"eV_against_the_top_on_the_structures_mesh": -0.99, "parting_N2–O3_Å": 2.96, "bonded": "N to 1 Ir; O to 1 Ir"}}, "at_the_top": {"bonds_to_the_slab_Å": {"N1–Ir(s)": [2.0], "O3–Ir(s)": [1.98]}, "own_bonds_Å": {"N1–N2": 1.19, "N2–O3": 1.53}, "bader_charge_e": -0.88, "bader_charges_e": {"N1": -0.33, "N2": 0.06, "O3": -0.61}, "work_function_eV": {"the_layer_alone": 4.14, "with_it": 4.64}, "wavenumbers_cm-1": "380i 120 198 215 380 395 471 664 1612", "to_the_nearest_spectators_Å": ["O3–H(l) 2.16", "O3–H(l) 2.34", "N1–H(l) 2.48"], "structure_Å": "N1 0.00 0.00 1.82; N2 -0.51 -0.83 2.51; O3 -1.17 -2.02 1.82; Ir(s) 0.17 0.21 -0.15; Ir(s) -1.22 -2.12 -0.15; H(l) -3.25 -2.11 2.39; H(l) 0.96 -2.94 2.15; H(l) -0.16 2.45 2.17"}}, "notes": ["In RPBE the reactant lies above the free molecule at this structure, so barriers and rates from that state mean little there."], "run_times": ["a search for a fragment's layers with the learned potential PET-MAD (152 atoms): 3,305 s on 16 vCPUs (AMD EPYC).", "anneals by molecular dynamics, and relaxations with a learned potential, and not DFT (120 atoms): 92 s on one shared H100.", "relaxations with a learned potential, and not DFT (120 atoms): 2 s on one shared H100.", "rev-vdW-DF2 relaxation of a slab in our DFT code, 5 runs (120 atoms): 122 to 184 s each on 16 vCPUs (AMD EPYC, Intel Xeon).", "rev-vdW-DF2 single point on a slab in our DFT code, with a search for lower electronic states, 4 runs (120 to 123 atoms): 62 to 528 s each on 16 vCPUs (AMD EPYC, Intel Xeon).", "a search for a fragment's poses with the learned potential PET-MAD (99 atoms): 608 s on 16 vCPUs (AMD EPYC).", "a search for a step's saddles with the learned potential PET-MAD, 2 runs (99 to 123 atoms): 1,178 to 2,569 s each on 16 vCPUs (AMD EPYC, Intel Xeon).", "a search for a fragment's poses among spectators with the learned potential PET-MAD (123 atoms): 774 s on 16 vCPUs (AMD EPYC).", "rev-vdW-DF2 search for a saddle and its ends in our DFT code, with the learned potential PET-MAD choosing the steps (123 atoms): 1,126 s on 16 vCPUs (Intel Xeon).", "r²SCAN+rVV10 single point on a slab in our DFT code, with a search for lower electronic states, 2 runs (120 to 123 atoms): 332 to 411 s each on 16 vCPUs (AMD EPYC, Intel Xeon).", "optB88-vdW single point on a slab in our DFT code, with a search for lower electronic states, 2 runs (120 to 123 atoms): 81 to 117 s each on 16 vCPUs (AMD EPYC, Intel Xeon).", "RPBE single point on a slab in our DFT code, with a search for lower electronic states, 2 runs (120 to 123 atoms): 77 to 95 s each on 16 vCPUs (AMD EPYC, Intel Xeon).", "rev-vdW-DF2 force constants of an adsorbate by finite differences in our DFT code (123 atoms): 545 s on 16 vCPUs (AMD EPYC)."]}